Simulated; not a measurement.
{"formula": "LaCuTe2", "space_group": "P2/m", "property": "spin–orbit splittings at the band edges", "method": {"name": "r²SCAN with spin–orbit coupling", "program": "dft", "known_error": "In our tests on 11 semiconductors with no atom heavier than tellurium, r²SCAN's split-off energies were typically 5% under the measured ones (in Carrier and Wei, arXiv:cond-mat/0403409), while its gaps are usually too narrow, and its spin splittings have had only one test against measurement (Sakano et al., arXiv:1205.3005)."}, "notes": ["The bands, and so the gap, were made self-consistent with spin–orbit coupling, with no atom moved.", "The crystal has an inversion, which with time reversal keeps every level twofold, so no band's spins are split.", "Coordinates of k are in the reciprocal axes of the conventional cell.", "The remaining notes are on the crystal's structure and ground state.", "r²SCAN+rVV10 puts Cu's and Ag's filled d levels too high, so such a compound's gap is typically 0.6 to 1.1 eV too narrow, and can close.", "With spin–orbit coupling a gap in r²SCAN+rVV10 is usually too narrow, so it needn't be nearer the real one than the gap without."], "values": {"r²SCAN_gap_without_the_coupling_eV": 0.73, "r²SCAN_gap_with_the_coupling_eV": 0.55, "valence_top_at": "Γ", "conduction_bottom_at": "zone-boundary point k = (0.5, 0.5, −0.5)", "valence_split_off_energy_eV": 0.55, "valence_spin_splitting_meV": 0, "valence_spin_splitting_coefficient_α_eV_Å": 0, "conduction_spin_splitting_meV": 0, "conduction_spin_splitting_coefficient_α_eV_Å": 0}, "structure": {"cell": {"a": 7.013, "b": 4.446, "c": 7.75, "beta": 90.03}, "sites": [["La", "1a", 0, 0, 0], ["La", "1f", 0, 0.5, 0.5], ["Cu", "2m", 0.346, 0, 0.666], ["Te", "2m", 0.2736, 0, 0.3337], ["Te", "2n", 0.2735, 0.5, 0.8329]], "relaxed_in": "r²SCAN+rVV10", "starting_structure": "a calculated one from the Alexandria database"}, "ground_state": {"method": "r²SCAN+rVV10", "program": "dft", "energy_above_hull_meV_per_atom": 102, "magnetic_order": "none"}, "notes_on_the_results": {"notes": ["Without the coupling, the valence edge at Γ has three levels within 40 meV. With it, the second pair of levels there lies 22 meV lower than the first, and the third 559 meV lower. That fits one threefold level which the crystal field has split, with a split-off energy of 547 meV, though the levels' orbitals weren't examined.", "Without the coupling, the conduction edge isn't a threefold level that lies clear of the other bands, so it gets no split-off energy.", "The remaining notes are on the crystal's structure and ground state.", "Another structure of this formula, one built by analogy with a form of LaCuSe₂, in space group P2_1/c, lies 57 meV per atom below the crystal."]}, "run_times": {"this_property": ["r²SCAN single point, 2 runs (8 atoms): 9 s (48 k-points) and 19 s (168 k-points) on 4 vCPUs (Intel Xeon).", "r²SCAN single point with band energies (8 atoms, 90 k-points, bands at 167 k-points): 11 s on 16 vCPUs (Intel Xeon).", "r²SCAN single point with band energies (8 atoms, 90 k-points, bands at 10 k-points): 13 s on 4 vCPUs (Intel Xeon).", "r²SCAN+SOC single point with band energies (8 atoms, 60 k-points, with a search for the band edges over many further k-points): 15 s on 16 vCPUs (Intel Xeon).", "Together these used 9.7 vCPU-minutes."]}}